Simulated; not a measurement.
{"formula": "Ca2TiO4", "space_group": "P2_1/c", "property": "electric field gradients and quadrupole couplings", "method": {"name": "r²SCAN", "program": "dft", "known_error": "In our tests on 74 crystals, 83 quadrupole couplings of various elements lay typically 10% from the measured ones, and within 25% four times in five, though small ones can be far off."}, "notes": ["The gradients are for atoms at rest. Vzz is the tensor's principal value of largest size. A coupling is the size of eQVzz/h, for the isotope's tabulated quadrupole moment Q (Stone, IAEA, INDC(NDS)-0833, 2021). A site's number counts its element's sites in the structure's order.", "The remaining notes are on the crystal's structure and ground state.", "In a wide-gap oxide of Ti, V, Nb, Ta, Mo or W, the gap in r²SCAN is typically 0 to 15% below the measured edge of absorption, by our tests."], "caution": "Some of these results are doubtful; see the notes after them.", "structure": {"cell": {"a": 5.756, "b": 6.976, "c": 10.414, "beta": 115.22}, "sites": [["Ca", "4e", -0.0027, 0.0049, 0.2922], ["Ca", "4e", 0.27, 0.1532, 0.061], ["Ti", "4e", 0.3678, 0.718, 0.0821], ["O", "4e", 0.1402, 0.6552, 0.6331], ["O", "4e", 0.2589, 0.0232, 0.5431], ["O", "4e", 0.2949, 0.2375, 0.2881], ["O", "4e", 0.3093, 0.6528, 0.4198]], "relaxed_in": "r²SCAN", "starting_structure": "a guess, made by putting other elements into another crystal's structure, and relaxing or resizing it with learned potentials"}, "values": {"sites": {"Ca1": {"Vzz_1e21_V_per_m2": 2.87, "asymmetry": 0.75, "isotope": "43Ca", "quadrupole_coupling_size_MHz": 2.84, "highest_NQR_line_MHz": 0.571}, "Ca2": {"Vzz_1e21_V_per_m2": -2.05, "asymmetry": 0.43, "isotope": "43Ca", "quadrupole_coupling_size_MHz": 2.03, "highest_NQR_line_MHz": 0.426}, "Ti": {"Vzz_1e21_V_per_m2": 4.03, "asymmetry": 0.32, "Vzz_axis": "at 84° to its shortest bond (to O)", "isotope": "49Ti", "quadrupole_coupling_size_MHz": 24.1, "highest_NQR_line_MHz": 5.11}, "O1": {"Vzz_1e21_V_per_m2": -1.14, "asymmetry": 0.43, "isotope": "17O", "quadrupole_coupling_size_MHz": 0.708, "highest_NQR_line_MHz": 0.205}, "O2": {"Vzz_1e21_V_per_m2": 1.36, "asymmetry": 0.83, "isotope": "17O", "quadrupole_coupling_size_MHz": 0.841, "highest_NQR_line_MHz": 0.229}, "O3": {"Vzz_1e21_V_per_m2": -1.34, "asymmetry": 0.57, "isotope": "17O", "quadrupole_coupling_size_MHz": 0.829, "highest_NQR_line_MHz": 0.235}, "O4": {"Vzz_1e21_V_per_m2": -0.59, "asymmetry": 0.78, "isotope": "17O", "quadrupole_coupling_size_MHz": 0.364, "highest_NQR_line_MHz": 0.1}}}, "ground_state": {"method": "r²SCAN", "program": "dft", "energy_above_hull_meV_per_atom": 54, "magnetic_order": "none"}, "notes_on_the_results": {"notes": ["Where the asymmetry is near 1, Vzz's sign and axis say little.", "The remaining notes are on the crystal's structure and ground state.", "The crystal lies 54 meV per atom above another structure of this formula, one built by analogy with a form of Ca₂GeO₄, in space group Pnma."]}, "run_times": {"this_property": ["r²SCAN single point with electric field gradients (28 atoms, 112 k-points): 14 s on 16 vCPUs (AMD EPYC)."]}}